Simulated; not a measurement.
{"formula": "MgCrPd6", "space_group": "P4/mmm", "property": "magnetic moments under pressure", "method": {"name": "r²SCAN, from cells of slightly less and more volume with the shape and atoms relaxed, at 0 K", "program": "dft", "known_error": "In our tests of r²SCAN on three strongly magnetic metals, the net moment's fall with pressure was within 12% of the measured one in two of them, but three times too small in YFe₂, and in 29 crystals whose d ln m/d ln V was 1 or more, another meta-GGA found no magnetic order in half, and typically differed by a factor of two in the rest."}, "notes": ["The remaining notes are on the crystal's structure and ground state.", "r²SCAN can give a metal moments that are too large, or that the real one lacks, and can choose the wrong order."], "structure": {"cell": {"a": 3.907, "c": 7.838}, "sites": [["Mg", "1a", 0, 0, 0], ["Cr", "1b", 0, 0, 0.5], ["Pd", "1c", 0.5, 0.5, 0], ["Pd", "1d", 0.5, 0.5, 0.5], ["Pd", "4i", 0, 0.5, 0.2542]], "relaxed_in": "r²SCAN", "starting_structure": "a calculated one from the Alexandria database"}, "values": {"log_moment_slope_with_log_volume": 0.58, "hydrostatic_bulk_modulus_GPa": 155}, "ground_state": {"method": "r²SCAN", "program": "dft", "energy_above_hull_meV_per_atom": 0, "magnetic_order": "antiferromagnetic"}, "notes_on_the_results": {"notes": ["With 2% less and more volume (steps of 0.02 in ln V), and the shape and atoms relaxed, in the same magnetic order, the pressure changes by +3.25 and −2.93 GPa, which is a bulk modulus of 155 GPa. Each 1% of volume changes a by 0.32% and c by 0.35%.", "The integral of the spin density's size, which is 0.50 μB per atom, changes by −1.20% when squeezed and by +1.13% when stretched, so d ln m/d ln V is 0.58."]}, "run_times": {"this_property": ["r²SCAN relaxation in a fixed cell, 7 runs (16 atoms, 392 k-points, spin-polarised): from 17 s (2 steps) to 42 s (3 steps) on 16 vCPUs (AMD EPYC), summing to 3.7 min."]}}